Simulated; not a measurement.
{"formula": "KPbTbCl6", "space_group": "P-31c", "property": "band gap", "method": {"name": "HSE06, without phonons or spin–orbit coupling, but for the values that name the coupling", "program": "Our DFT code (and our DFT code for the ground state's spin–orbit coupling)", "known_error": "In our tests on ten halides of Tl or Pb, HSE06 without spin–orbit coupling missed the measured gap by 0.3 eV on average, either way."}, "notes": ["HSE06's band edges were sought on its k-mesh, at points where the ground state's bands lie at or near their edges, and where its own levels pointed to a narrower gap. So a place that symmetry doesn't fix is usually taken from those bands, and is only rough.", "Real 4f levels can lie within the gap, and absorb light below it.", "In our tests on five halides of Tl or Pb, HSE06's gap with the coupling was 0.4 to 1.0 eV narrower than the measured one.", "Coordinates of k are in the reciprocal axes of the conventional cell.", "The remaining notes are on the crystal's structure and ground state.", "Tb is calculated as trivalent, with its 4f electrons held in the core, so their moment and levels are left out. Its PAW file is pslibrary's, regenerated with an added f projector that was set by agreement with VASP."], "values": {"band_gap_eV": 5.6, "gap_type": "indirect", "valence_top_at": "near k = (0.2, 0.2, 0)", "conduction_bottom_at": "Γ", "least_direct_gap_eV": 5.71, "least_direct_gap_at": "near k = (0.23, −0.11, 0.03)", "band_gap_with_spin_orbit_eV": 4.81, "least_direct_gap_with_spin_orbit_eV": 4.85}, "structure": {"cell": {"a": 7.257, "c": 12.55}, "sites": [["K", "2b", 0, 0, 0], ["Pb", "2c", "1/3", "2/3", 0.25], ["Tb", "2d", "2/3", "1/3", 0.25], ["Cl", "12i", 0.0244, 0.3752, 0.6296]], "relaxed_in": "r²SCAN+rVV10", "starting_structure": "a calculated one from the Alexandria database"}, "ground_state": {"method": "r²SCAN+rVV10", "program": "Our DFT code, and our DFT code for spin–orbit coupling", "energy_above_hull_meV_per_atom": 51, "band_gap_eV": 4.98, "band_gap_with_spin_orbit_eV": 4.19, "magnetic_order_without_4f_moments": "none"}, "notes_on_the_results": {"notes": ["The gap with spin–orbit coupling is HSE06's, less the 0.79 eV that the coupling takes from the gap in r²SCAN+rVV10 on this structure. That is only an estimate. The least direct gap with it is estimated in the same way. HSE06 itself wasn't run with the coupling, which the build that ran it can't add with 4f electrons in the core.", "The remaining notes are on the crystal's structure and ground state.", "The earlier builds can't add it with PAW files that hold 4f electrons in the core. The two runs' gaps are 4.19 eV with the coupling and 4.97 eV without it, and the gap that is given adds that change to the ground state's own."]}, "run_times": {"this_property": ["Our DFT code, HSE06 single point with band energies (18 atoms, 12 k-points, bands at 5 k-points): 85 s on 16 vCPUs (AMD EPYC)."]}}